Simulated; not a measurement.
{"formula": "Mg7FeSi4O16", "space_group": "P-1", "property": "orbital make-up of the electronic states", "method": {"name": "r²SCAN+U (U = 2.5 eV on Fe), with Löwdin's projections of the states", "program": "our DFT code", "known_error": "In our tests on eleven compounds of Cr to Ni, VASP's U, which acts on other orbitals than our DFT code's, gave the d states 1 to 9 points more of the valence edge, in one made the lowest empty state another band's, and moved the d states' centre up by up to 0.4 eV and the anion's p down by up to 0.6 in the five where those were compared, while another choice of orbitals often changes a share by 10 to 60% of itself."}, "notes": ["Our DFT code projects the states on free atoms' orbitals, made orthogonal by Löwdin's method, and our own script averages over energy, so counts and shares are approximate.", "A shell's centre is the mean energy of the middle 80% of its filled states, over all its element's atoms, and its marks are the means around their 10% and 90% points. Its count includes its share of the bonds, so a formally empty shell has one too.", "What a shell has below the lowest energy that is counted, as in the 2s bands of N, O and F, is left out, so its count can be short.", "Energies are from the valence-band top, and states are counted down to −12 eV. A shell may have gaps between its marks, so its centre is a mean and needn't be a level. Weight in a distant band can pull a mark far out, and the centre too.", "The U lowers the filled states of the shell that it acts on and raises the empty ones, so these figures depend on its size.", "The shares of the highest filled and the lowest empty state are means over any states that are degenerate with them. Those within 0.3 eV can differ, since a flatter band nearby can outweigh that state.", "The rest of the states lies in shells that aren't named, such as most elements' outer s, or in no orbital, as between the atoms. Most metals' empty p shells aren't projected on, so their neighbours' counts and shares take in part of that weight.", "The remaining notes are on the crystal's structure and ground state.", "In our tests on oxides, the gap in r²SCAN with a U missed measured ones by 0.5 eV on average, and was about as often too wide as too narrow.", "r²SCAN+U can choose the wrong magnetic order, or give one to a crystal that really has none."], "caution": "The crystal's structure or ground state is in some doubt; see the notes after the results.", "structure": {"cell": {"a": 4.771, "b": 5.98, "c": 10.219, "alpha": 89.87, "beta": 89.87, "gamma": 89.7}, "sites": [["Mg", "1a", 0, 0, 0], ["Mg", "1c", 0, 0.5, 0], ["Mg", "1f", 0.5, 0, 0.5], ["Mg", "2i", 0.0095, 0.7494, 0.2757], ["Mg", "2i", 0.493, 0.7506, 0.7784], ["Fe", "1h", 0.5, 0.5, 0.5], ["Si", "2i", 0.0721, 0.2463, 0.4035], ["Si", "2i", 0.4261, 0.2499, 0.9064], ["O", "2i", 0.2107, 0.2469, 0.5519], ["O", "2i", 0.2146, 0.4621, 0.3315], ["O", "2i", 0.2255, 0.029, 0.3367], ["O", "2i", 0.2348, 0.7502, 0.0909], ["O", "2i", 0.2676, 0.7542, 0.5954], ["O", "2i", 0.277, 0.0338, 0.8372], ["O", "2i", 0.2773, 0.249, 0.0531], ["O", "2i", 0.2779, 0.4679, 0.8376]], "relaxed_in": "r²SCAN+U (U = 2.5 eV on Fe)", "starting_structure": "a calculated one from the Materials Project"}, "values": {"filled_shells": {"Fe 3d": {"electrons_per_atom": 6.2, "centre_eV": -3.23, "lower_mark_eV": -6.1, "upper_mark_eV": -0.2}, "Si 3p": {"electrons_per_atom": 0.9, "centre_eV": -5.76, "lower_mark_eV": -6.8, "upper_mark_eV": -4.1}, "O 2p": {"electrons_per_atom": 5.3, "centre_eV": -4.15, "lower_mark_eV": -6.7, "upper_mark_eV": -2.4}}, "shares_within_0.3_eV_of_the_valence_band_top_percent": {"Fe 3d": 91, "O 2p": 6, "the rest": 2}, "shares_within_0.3_eV_of_the_conduction_band_bottom_percent": {"Fe 3d": 93, "O 2p": 4, "the rest": 2}, "shares_of_the_highest_filled_state_percent": {"Fe 3d": 91, "O 2p": 7, "the rest": 2}, "shares_of_the_lowest_empty_state_percent": {"Fe 3d": 90, "O 2p": 4, "Si 3p": 1, "the rest": 6}, "other_spins_edge_below_the_valence_band_top_eV": 0.84, "other_spins_edge_above_the_conduction_band_bottom_eV": 0.25, "top_and_bottom_have_opposite_spins": false}, "ground_state": {"method": "r²SCAN+U", "program": "our DFT code", "energy_above_hull_meV_per_atom": 1, "magnetic_order": "ferromagnetic", "kind_of_order_is_decided_in_this_method": false}, "notes_on_the_results": {"notes": ["The remaining notes are on the crystal's structure and ground state.", "The magnetic order is undecided, since the lowest states are too close to rank with confidence.", "The gap depends on the order: in r²SCAN+U and on the same k-points, another state, with opposed spins and no net moment, has a gap that is 0.10 eV wider.", "The electrons with a U may settle in several states, and this is the lowest that a search found in this cell."]}, "run_times": {"this_property": ["Our DFT code, r²SCAN+U single point with density of states (28 atoms, 90 k-points, 720-point k-mesh for the density of states, spin-polarised): 10 min on 16 vCPUs (AMD EPYC)."]}}